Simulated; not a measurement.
{"material": "AlN with Zn on 16.7% of the cation sites and Zr on 16.7% of the cation sites, as a (0001) film at -2% biaxial strain", "wanted": "its permittivity, stiffness and piezoelectric constants", "series": ["AlN with 8 X on cation sites and 8 Zr on cation sites, in a cell of 48 formula units, as a film at -2% strain: the element X changes", "AlN with 8 Zn on cation sites and 8 X on cation sites, in a cell of 48 formula units, as a film at -2% strain: the element X changes", "AlN with n Zn on cation sites and n Zr on cation sites, in a cell of 48 formula units, as a film at -2% strain: the number n changes", "AlN with 8 Zn on cation sites and 8 Zr on cation sites, in a cell of 48 formula units, as a film: the strain changes"], "method": "Plane-wave PAW DFT in our DFT code, at 0 K, in a neutral periodic cell of 48 formula units, Al32Zn8Zr8N48, with a smooth cutoff centred at 570 eV (510 in HSE06). Structures were searched with the learned potential PET-MAD, and relaxed on the forces of r²SCAN+rVV10. The cations are in one fixed quasi-random arrangement. The film is a bulk cell with no surfaces, whose plane is held at this strain from the same composition's stress-free wurtzite phase (positive is tensile). Its height is free. Values in r²SCAN, PBEsol and LDA are each relaxed again in that functional, on its own lattice. Gaps are between the last filled and the first empty level on four k-points that include Γ, after a search for lower electronic states, and HSE06's are on the r²SCAN+rVV10 structures. Optical permittivities and Born charges are by perturbation theory, on k-points that our DFT code refines. The ions' harmonic response, the stiffness and the Berry phases are by finite differences on the k-point (¼, ¼, ¼).", "definitions": "Permittivities are relative and at fixed strain, stiffnesses are at fixed field, and piezoelectric constants are the proper ones. All are those of one domain, with no part from moving walls, hopping defects or a change of phase. Axis 3 is c, from a cation to the anion that it bonds along c, and the tensors are averaged about it. d33f = e33/C33 and e31f = e31 − e33·C13/C33 are a clamped film's, kt² = e33²/(e33² + ε₀·ε33·C33), and the sound speed is the longitudinal one at open circuit. Stiffnesses are the slopes of the stress in the strained state, and C13 is that of σ3. The effective polar frequency is that at which one vibration with all the Born charges' strength would give the ions' part of the permittivity. The shifts are means along axis 3, for a field or a strain along it, and linearity is tested only there. Coordinations are Hoppe's effective ones.", "known_errors": ["Mean errors of r²SCAN+rVV10 against measurements at room temperature, with marks that were set beforehand: undoped wurtzites' stiffness, 5% on 15 values (mark 10%); undoped wurtzites' piezoelectric constants, 17% on 6 values (mark 20%); undoped wurtzites' static permittivity, 8% on 5 values (mark 15%); AlScN's stiffness, 5% on 14 values (mark 10%) and 8% on 6 changes with doping (mark 50%); AlScN's piezoelectric constants e, 10% on 11 values (mark 20%) and 22% on 2 changes with doping (mark 50%); AlScN's piezoelectric constants d, 13% on 7 values (mark 30%); d33 in wurtzite alloys other than AlScN, 57% on 4 values (mark 30%), which misses; their gain in d33, 37% on 6 changes with doping (mark 50%); AlN alloys' coupling, 36% on 7 values (mark 30%) and 65% on 2 changes with doping (mark 50%), which misses; AlN alloys' sound speed, 6% on 5 values (mark 7%) and 20% on 3 changes with doping (mark 50%); AlN alloys' static permittivity, 19% on 8 values (mark 20%); wurtzites' optical permittivity, 12% on 11 values (mark 10%) and 37% on 5 changes with doping (mark 50%), which misses.", "For AlN and its alloys alone, the sizes were off by these amounts: static permittivity −35 to +15% (9 values); constants e −13 to +24% (14 values); constants d −22 to +28% (9 values); coupling −4 to +94% (7 values); stiffness −16 to +14% (19 values); optical permittivity −6 to −3% (3 values).", "Most alloys' measured values are films' or resonators', and laboratories differ by up to about half, so that error may not all be the method's. Strained films, GaN's piezoelectric constants and hosts other than AlN, GaN and ZnO weren't checked against measurements.", "Against denser k-meshes, in three alloys, the semilocal permittivities, stiffnesses and e33 moved by 0.2% at most, and the shears' e by under 2%.", "In 8 polar cells VASP, along our DFT code's patterns of shifts, differed on average by 12.6% in the ions' part of ε33, 1.2% in e33 and 0.3% in C33.", "In 12 nitride alloys, the standard deviation between two or three quasi-random arrangements was 0 to 8% in e33, 1 to 12% in d33f and 0 to 5% in ε33."], "phases": {"wurtzite": {"static_permittivity_33": {"r²SCAN+rVV10": 12.93, "r²SCAN": 13.03, "PBEsol": 13.93, "LDA": 13.58}, "static_permittivity_11": {"r²SCAN+rVV10": 9.95, "r²SCAN": 9.94, "PBEsol": 10.6, "LDA": 10.42}, "optical_permittivity_33": {"r²SCAN+rVV10": 5.44, "r²SCAN": 5.42, "PBEsol": 6.0, "LDA": 5.92}, "optical_permittivity_11": {"r²SCAN+rVV10": 5.24, "r²SCAN": 5.21, "PBEsol": 5.75, "LDA": 5.7}, "e33_C_per_m2": {"r²SCAN+rVV10": 1.59, "r²SCAN": 1.53, "PBEsol": 1.69, "LDA": 1.76}, "e31_C_per_m2": {"r²SCAN+rVV10": -0.77, "r²SCAN": -0.75, "PBEsol": -0.78, "LDA": -0.82}, "e15_C_per_m2": {"r²SCAN+rVV10": -0.5, "r²SCAN": -0.47, "PBEsol": -0.51, "LDA": -0.54}, "d33f_pm_per_V": {"r²SCAN+rVV10": 5.04, "r²SCAN": 4.89, "PBEsol": 5.82, "LDA": 5.72}, "e31f_C_per_m2": {"r²SCAN+rVV10": -1.42, "r²SCAN": -1.36, "PBEsol": -1.52, "LDA": -1.6}, "thickness_coupling_kt2_percent": {"r²SCAN+rVV10": 6.5, "r²SCAN": 6.1, "PBEsol": 7.4, "LDA": 7.7}, "C33_GPa": {"r²SCAN+rVV10": 315, "r²SCAN": 313, "PBEsol": 291, "LDA": 307}, "C11_GPa": {"r²SCAN+rVV10": 332, "r²SCAN": 332, "PBEsol": 311, "LDA": 325}, "C12_GPa": {"r²SCAN+rVV10": 160, "r²SCAN": 157, "PBEsol": 153, "LDA": 162}, "C13_GPa": {"r²SCAN+rVV10": 128, "r²SCAN": 125, "PBEsol": 126, "LDA": 135}, "C44_GPa": {"r²SCAN+rVV10": 81, "r²SCAN": 82, "PBEsol": 74, "LDA": 77}, "sound_speed_along_c_km_per_s": {"r²SCAN+rVV10": 8.81, "r²SCAN": 8.78, "PBEsol": 8.52, "LDA": 8.66}, "gap_eV": {"r²SCAN+rVV10": 2.1, "r²SCAN": 2.13, "PBEsol": 1.77, "LDA": 1.73, "HSE06": 2.88}, "lattice_constants_A": {"r²SCAN+rVV10": [3.156, 5.15], "r²SCAN": [3.161, 5.159], "PBEsol": [3.161, 5.151], "LDA": [3.136, 5.108]}, "what_explains_them_in_r²SCAN+rVV10": {"c_over_a": 1.632, "mean_u": 0.3794, "least_and_most_buckling_of_a_column_A": [0.41, 0.72], "volume_per_cation_site_A3": 22.21, "density_g_per_cm3": 4.343, "by_element": {"Al": {"coordination": 4.0, "bond_A": 1.883, "bader_charge_e": 2.5, "born_charge_11_33_e": [2.64, 2.74], "shift_against_N_pm_per_MV_per_cm": 0.23, "shift_against_N_pm_per_percent_of_strain": 0.74}, "Zn": {"coordination": 3.9, "bond_A": 2.019, "bader_charge_e": 1.08, "born_charge_11_33_e": [1.78, 1.94], "shift_against_N_pm_per_MV_per_cm": 0.31, "shift_against_N_pm_per_percent_of_strain": 0.85}, "Zr": {"coordination": 3.9, "bond_A": 2.049, "bader_charge_e": 2.28, "born_charge_11_33_e": [3.98, 4.22], "shift_against_N_pm_per_MV_per_cm": 0.52, "shift_against_N_pm_per_percent_of_strain": 2.38}, "N": {"coordination": 3.8, "bond_A": 1.921, "bader_charge_e": -2.23, "born_charge_11_33_e": [-2.72, -2.86]}}, "mean_stress_in_the_plane_GPa": -7.3, "effective_polar_frequency_11_33_per_cm": [595, 494], "ions'_part_of_the_permittivity_33": {"linear": 7.49, "between fields of ±1 MV/cm": 7.47}, "with_the_ions_clamped": {"e33_C_per_m2": -0.74, "C33_GPa": 441}, "ions'_part_of_e33_C_per_m2": {"linear": 2.33, "between strains of ±0.5%": 2.33}}}}, "changes": {"from": "AlN with Zn on 16.7% of the cation sites and Zr on 16.7% of the cation sites, as a (0001) film at 0% biaxial strain", "the wurtzite phase's static permittivity along c": {"r²SCAN+rVV10": -0.87, "r²SCAN": -0.87, "PBEsol": -0.98, "LDA": -0.95, "methods_agree_on_the_sign": "yes"}, "the wurtzite phase's e33, in C/m²": {"r²SCAN+rVV10": -0.5, "r²SCAN": -0.48, "PBEsol": -0.53, "LDA": -0.57, "methods_agree_on_the_sign": "yes"}, "the wurtzite phase's d33 with its plane clamped, in pm/V": {"r²SCAN+rVV10": -2.81, "r²SCAN": -2.67, "PBEsol": -3.36, "LDA": -3.46, "methods_agree_on_the_sign": "yes"}, "the wurtzite phase's thickness coupling kt², in %": {"r²SCAN+rVV10": -5.3, "r²SCAN": -4.9, "PBEsol": -6.0, "LDA": -6.5, "methods_agree_on_the_sign": "yes"}, "the wurtzite phase's C33, in GPa": {"r²SCAN+rVV10": 49, "r²SCAN": 47, "PBEsol": 49, "LDA": 54, "methods_agree_on_the_sign": "yes"}}, "r²SCAN+rVV10_structure_of_the_wurtzite_phase": {"cell_A": [[9.468, 0.0, 0.0], [0.0, 10.933, 0.0], [0.0, 0.0, 10.3]], "fractional_positions": {"Al": "0.9921 0.0102 0.9983; 0.1654 0.2417 0.9995; 0.0026 0.1620 0.2482; 0.9941 0.0074 0.5004; 0.1616 0.2466 0.5027; 0.9987 0.1686 0.7486; 0.1664 0.4091 0.7489; 0.9998 0.6757 0.2627; 0.1626 0.9297 0.2491; 0.9975 0.4988 0.5161; 0.9869 0.6666 0.7483; 0.1633 0.9349 0.7528; 0.3294 0.1661 0.2546; 0.5034 0.4034 0.2496; 0.5065 0.2434 0.5004; 0.3367 0.4913 0.0002; 0.5049 0.7546 0.9894; 0.5015 0.9281 0.2545; 0.5121 0.7574 0.5072; 0.4988 0.9167 0.7464; 0.8303 0.2398 0.9914; 0.6681 0.1571 0.2546; 0.6691 0.9980 0.4995; 0.8336 0.2447 0.5070; 0.6681 0.1603 0.7405; 0.8262 0.4113 0.7464; 0.6596 0.5002 0.9893; 0.8359 0.9251 0.2543; 0.6723 0.4996 0.5125; 0.8333 0.7557 0.5066; 0.6670 0.6684 0.7516; 0.8332 0.9202 0.7494", "Zn": "0.1666 0.4058 0.2556; 0.3408 0.9989 0.0042; 0.3404 0.0090 0.4984; 0.3324 0.1613 0.7403; 0.5024 0.4110 0.7474; 0.3404 0.6678 0.7592; 0.6677 0.9907 0.9990; 0.8221 0.7616 0.0001", "Zr": "0.9978 0.4933 0.9935; 0.1552 0.7644 0.9783; 0.1756 0.7651 0.5184; 0.5013 0.2401 0.9922; 0.3314 0.6682 0.2271; 0.3386 0.4912 0.5007; 0.8362 0.4077 0.2576; 0.6701 0.6713 0.2468", "N": "0.9971 0.0030 0.1859; 0.1632 0.2388 0.1838; 0.9958 0.1694 0.4342; 0.1509 0.4143 0.4499; 0.9967 0.0057 0.6839; 0.1532 0.2525 0.6833; 0.9981 0.1732 0.9355; 0.1787 0.4073 0.9357; 0.9987 0.5159 0.1954; 0.1500 0.7630 0.1909; 0.9983 0.6645 0.4499; 0.1508 0.9261 0.4312; 0.9969 0.4986 0.7018; 0.1523 0.7594 0.7209; 0.9845 0.6620 0.9284; 0.1556 0.9400 0.9336; 0.3330 0.0011 0.2051; 0.5041 0.2409 0.1995; 0.3321 0.1863 0.4358; 0.5248 0.4100 0.4328; 0.3312 0.9839 0.6867; 0.5113 0.2425 0.6797; 0.3218 0.1674 0.9373; 0.4984 0.4216 0.9441; 0.3440 0.4853 0.1890; 0.5042 0.7685 0.1773; 0.3491 0.6741 0.4341; 0.5142 0.9113 0.4348; 0.3212 0.4985 0.6930; 0.5094 0.7513 0.6867; 0.3376 0.6605 0.9735; 0.4986 0.9075 0.9266; 0.6695 0.9984 0.1997; 0.8329 0.2360 0.1806; 0.6732 0.1642 0.4386; 0.8357 0.4153 0.4575; 0.6681 0.9967 0.6830; 0.8334 0.2482 0.6883; 0.6787 0.1615 0.9221; 0.8166 0.4060 0.9362; 0.6610 0.4911 0.1793; 0.8454 0.7605 0.2023; 0.6726 0.6643 0.4486; 0.8363 0.9173 0.4412; 0.6765 0.5069 0.6908; 0.8310 0.7534 0.6888; 0.6590 0.6614 0.9385; 0.8468 0.9229 0.9289"}}, "run_times": ["one phase's search with PET-MAD, and its r²SCAN+rVV10 relaxations in our DFT code, 2 runs (96 atoms): 192 to 258 s each on 8 vCPUs (AMD EPYC).", "one phase's r²SCAN+rVV10 relaxations in our DFT code as a clamped film, with starts and steps from PET-MAD (96 atoms): 238 s on 8 vCPUs (Intel Xeon).", "r²SCAN+rVV10 relaxations and responses to fields and strains, for 1 phase, in our DFT code (96 atoms): 1,329 s on 16 vCPUs (AMD EPYC).", "the phases relaxed again in r²SCAN, in our DFT code, with steps from PET-MAD (96 atoms): 72 s on 8 vCPUs (AMD EPYC).", "r²SCAN relaxations and responses to fields and strains, for 1 phase, in our DFT code (96 atoms): 475 s on 16 vCPUs (AMD EPYC).", "the phases relaxed again in PBEsol, in our DFT code, with steps from PET-MAD (96 atoms): 85 s on 8 vCPUs (Intel Xeon).", "PBEsol relaxations and responses to fields and strains, for 1 phase, in our DFT code (96 atoms): 343 s on 16 vCPUs (AMD EPYC).", "the phases relaxed again in LDA, in our DFT code, with steps from PET-MAD (96 atoms): 92 s on 8 vCPUs (AMD EPYC).", "LDA relaxations and responses to fields and strains, for 1 phase, in our DFT code (96 atoms): 750 s on 16 vCPUs (Intel Xeon).", "HSE06 single points in our DFT code, with a search for lower electronic states (96 atoms): 11 s on one H100."]}